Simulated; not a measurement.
{"step": "AlH(CH3)I* → AlH(CH3)* + I*", "face": "θ-CuAl₂(101)", "about": "Part of a network of reactions for the thermal atomic layer deposition of CuAl2 on itself. The slab was cut from the crystal at rev-vdW-DF2's lattice (a = 6.044, c = 4.870 Å), and is 6.3 Å thick, with its lowest 42% of atoms held and Al and Cu outermost. In rev-vdW-DF2 its surface energy is 20% above that of the lowest face that was tried, (001), at chemical potentials midway between those of the film's equilibria with its two neighbouring solids. In rev-vdW-DF2's tests of this slab with Cl, CO and an adatom, a finer k-mesh than the energies' moved an energy of adsorption by up to 0.03 eV (2.5%), a wider cell (where the site was the same) by 0.01 eV (1.1%), and more held layers by 0.11 eV (10.4%), where the percentages are of those energies' mean size. By rev-vdW-DF2's static energies this ending would take up more Al even at the film's Al-poor limit, so a lone fragment here binds to a face that would probably be partly covered. The film is taken to be this form of the crystal, though it may grow in another, or be amorphous.", "method": "Plane-wave PAW DFT in our DFT code. rev-vdW-DF2 made the structures and vibrations, from starts that learned potentials proposed, and r²SCAN+rVV10, optB88-vdW and RPBE are single points on those structures. optB88-vdW is close kin to rev-vdW-DF2, so their agreement shows little, and RPBE has no dispersion, so it binds large fragments too weakly. A star marks what is adsorbed. Each fragment is alone in its cell on a clean face, where a film that grows is crowded and rough. Energies are electronic, with no zero-point energy unless they say so. The slab is Al48Cu24, with its lowest 30 atoms held, in a cell of 1.41 nm² by 25 Å, with a dipole correction. Its k-mesh is 2×2 shifted for structures and 3×3 shifted for energies, which are extrapolated from a Gaussian smearing of 0.2 eV. Each energy had a search for lower electronic states. rev-vdW-DF2's also tested for a magnet, and the other methods have spin only where it found one. Wavenumbers are with the slab held still, so by the reduced mass the stretch of a bond to one of its atoms is too low, by up to about half where that atom is much the lighter. Reactants and products are each at their lowest found, and apart, from runs that aren't among those timed here. Free molecules and solids were relaxed in rev-vdW-DF2 too, in cells and meshes of their own, and each method has one cutoff for them and the slab. Atoms count as bonded within 1.22 times the sum of their covalent radii plus 0.1 Å, and hollows of different stacking aren't told apart.", "search": "The learned potential PET-MAD began 18 scans and 40 guesses with the bonds half made, and refined the lowest, which it also tried at 24 other places. Another learned potential climbed from 32 copies of the lowest tops. DFT tried 3 of the lowest paths, and a lower one may exist. Moves between sites and conformers are taken to be faster than the step. One calculator jumped between all these structures, which is the likely cause of any warning on its trajectory's energy.", "known_errors": ["Against 15 barriers of small molecules on Ru, Rh, Ir and NiAl, derived from measurements (three are those of functionals that match molecular beams, one of them RPBE), the mean absolute error was 0.41 eV (46% of the mean size) in rev-vdW-DF2, 0.50 (55%) in r²SCAN+rVV10, 0.35 (39%) in optB88-vdW and 0.16 (18%) in RPBE. On average rev-vdW-DF2 put the 7 from the gas 0.56 eV (77%) too low, the 5 splittings on the surface 0.29 eV (31%) too low and the 3 recombinations 0.28 eV (22%) too high. In rev-vdW-DF2, 29 differences between them of over 0.2 eV (0.87 on average) were 58% off, and 86% had the right sign. So rev-vdW-DF2 missed our pass mark (0.2 eV and 25%, with differences under 50% off and 85% right in sign). RPBE met it. Trends between faces are barely tested. No measured case had a halogen, a precursor or a large ligand, or was on Mo or a silicide.", "In all 26 whole reactions that were checked against tabulated enthalpies (of metal halides, carbonyls and RuO₄), all four methods put the way from the gaseous precursor to the film too far uphill, by a mean 1.6 to 1.9 eV a molecule (47% to 57% of the mean size). Their spread doesn't show this error, and how it's shared among the steps is unknown.", "A random 162 steps were searched again on PET-MAD alone, about three times as hard and from another seed. In rev-vdW-DF2 its top was over 0.1 eV lower (about 14% of a typical barrier) in 24, and that much higher in 11. Only 10 of the lower ones were converged saddles that lead to the products, and those were at most 0.5 eV lower.", "As a test of the program alone, VASP made r²SCAN+rVV10 single points on the same structures for 1099 steps of smaller fragments without spin. Its barriers differed from our DFT code's by a mean 0.004 eV (0.6% of their mean size), and by at most 0.03."], "outcome": "The top is a saddle that was converged on DFT's forces, with a negative curvature along its mode. DFT relaxations from its two sides gave the structures before and after it. Those could stop at 0.05 eV/Å, so either may be a shelf and no true minimum.", "top_above_the_reactants_eV": {"rev-vdW-DF2": 0.04, "r²SCAN+rVV10": 0.0, "optB88-vdW": 0.04, "RPBE": 0.06, "range": "0.06 eV, of values near zero (0.04 eV without RPBE)"}, "top_above_the_free_molecule_eV": {"rev-vdW-DF2": -1.61, "r²SCAN+rVV10": -1.95, "optB88-vdW": -1.59, "RPBE": -0.84, "range": "1.11 eV, 74% of their mean size (0.36 eV without RPBE)", "signs": "agree"}, "reaction_energy_eV": {"rev-vdW-DF2": -0.09, "r²SCAN+rVV10": -0.08, "optB88-vdW": -0.07, "RPBE": -0.14, "range": "0.07 eV, of values near zero (0.02 eV without RPBE)", "signs": "agree"}, "rates": {"about": "By transition-state theory, at kT/h over the highest in free energy of the top and the two sides, with no tunnelling, diffusion or count of equivalent paths. Where two fragments meet, a constant is per site, and is to be multiplied by both coverages. The adsorbate's atoms vibrate harmonically on a rigid slab, with imaginary modes and those under 50 cm⁻¹ raised to that, which understates the entropy of what is loosely bound.", "°C": [200, 300, 400], "forward": {"rev-vdW-DF2_zero_point_change_to_the_top_eV": -0.02, "rev-vdW-DF2_prefactor_over_the_top_at_300_°C_per_s": "4.3e+12", "log10_rate_constant_per_s": {"rev-vdW-DF2": [12.4, 12.4, 12.5], "r²SCAN+rVV10": [12.8, 12.8, 12.8], "optB88-vdW": [12.4, 12.4, 12.5], "RPBE": [12.1, 12.2, 12.3], "range": [0.7, 0.6, 0.5], "range_without_RPBE": [0.4, 0.4, 0.3]}}, "backward": {"rev-vdW-DF2_zero_point_change_to_the_top_eV": 0.01, "rev-vdW-DF2_prefactor_over_the_top_at_300_°C_per_s": "2.2e+12", "log10_rate_constant_per_s": {"rev-vdW-DF2": [10.9, 11.2, 11.3], "r²SCAN+rVV10": [11.4, 11.6, 11.7], "optB88-vdW": [11.1, 11.4, 11.5], "RPBE": [10.1, 10.5, 10.8], "range": [1.3, 1.1, 0.9], "range_without_RPBE": [0.5, 0.4, 0.4]}}, "from_the_gas": {"about": "Of an ideal gas that is trapped at every collision, and then either leaves or takes this step, on 15 sites a nm².", "collisions_per_site_and_s_at_10_Pa": [6200.0, 5600.0, 5200.0], "log10_chance_per_collision": {"rev-vdW-DF2": [0.0, 0.0, 0.0], "r²SCAN+rVV10": [0.0, 0.0, 0.0], "optB88-vdW": [0.0, 0.0, 0.0], "RPBE": [0.0, 0.0, 0.0], "range": [0.0, 0.0, 0.0], "range_without_RPBE": [0.0, 0.0, 0.0]}}}, "in_rev-vdW-DF2": {"apart": {"AlH(CH3)I*": "Al to 2 Al and 1 Cu; H to 1 Al; I to 1 Al and 1 Cu", "AlH(CH3)*": "Al to 2 Al and 1 Cu; H to 1 Al", "I*": "I to 1 Al and 1 Cu"}, "along_the_path": {"before": {"eV_against_the_top_on_the_structures_mesh": -0.03, "parting_Al1–I7_Å": 2.86, "bonded": "Al to 2 Al and 1 Cu; H to 1 Al; I to 1 Al"}, "top": {"eV_against_the_top_on_the_structures_mesh": 0.0, "parting_Al1–I7_Å": 3.57, "bonded": "Al to 2 Al and 1 Cu; H to 1 Al; I to 1 Al and 1 Cu"}, "after": {"eV_against_the_top_on_the_structures_mesh": 0.0, "parting_Al1–I7_Å": 4.01, "bonded": "Al to 2 Al and 1 Cu; H to 1 Al; I to 1 Al and 1 Cu"}}, "at_the_top": {"bonds_to_the_slab_Å": {"Al1–Cu(s)": [2.31], "Al1–Al(s)": [2.81, 3.09], "H6–Al(s)": [1.83], "I7–Al(s)": [2.67], "I7–Cu(s)": [2.82]}, "own_bonds_Å": {"Al1–C2": 1.96, "C2–H3": 1.1, "C2–H4": 1.1, "C2–H5": 1.1, "Al1–H6": 1.73}, "bader_charge_e": -0.22, "bader_charges_e": {"Al1": 1.91, "C2": -0.73, "H3": 0.02, "H4": 0.01, "H5": 0.01, "H6": -0.84, "I7": -0.6}, "work_function_eV": {"clean": 4.6, "with_it": 4.41}, "d_band_centre_of_the_bonded_atoms_when_clean_eV": -3.3, "largest_move_of_a_slab_atom_Å": 0.23, "wavenumbers_cm-1": "12 31 44 66 80 95 113 161 234 460 626 642 644 1087 1165 1323 1393 1394 2938 3014 3031", "structure_Å": "Al1 0.00 0.00 1.71; C2 -0.04 0.34 3.63; H3 0.09 -0.59 4.21; H4 -1.01 0.78 3.91; H5 0.75 1.05 3.92; H6 -0.81 -1.47 1.31; I7 2.82 -2.14 2.18; Al(s) -0.50 -1.69 -0.48; Cu(s) 0.64 0.75 -0.38; Al(s) 2.25 -1.00 -0.16; Cu(s) 3.64 -3.27 -0.27"}}, "notes": ["No barrier was sought between the gas and its adsorbed state."], "doubts": ["Some of these results are doubtful; see the notes after them."], "notes_on_the_results": {"doubts": ["On a rigid slab the saddle has no imaginary mode, so its lowest one is left out of the rates."]}, "run_times": ["a search for a fragment's poses with the learned potential PET-MAD (79 atoms): 381 s on 16 vCPUs (AMD EPYC).", "a search for a step's saddles with the learned potential PET-MAD (79 atoms): 735 s on 16 vCPUs (AMD EPYC).", "rev-vdW-DF2 search for a saddle and its ends in our DFT code, with the learned potential PET-MAD choosing the steps (79 atoms): 803 s on 16 vCPUs (Intel Xeon).", "rev-vdW-DF2 relaxation of a slab in our DFT code (72 atoms): 53 s on 16 vCPUs (Intel Xeon).", "rev-vdW-DF2 single point on a slab in our DFT code, with a search for lower electronic states, 3 runs (72 to 79 atoms): 18 to 305 s each on 16 vCPUs (AMD EPYC, Intel Xeon).", "r²SCAN+rVV10 single point on a slab in our DFT code, with a search for lower electronic states, 2 runs (72 to 79 atoms): 322 to 334 s each on 16 vCPUs (Intel Xeon).", "optB88-vdW single point on a slab in our DFT code, with a search for lower electronic states, 2 runs (72 to 79 atoms): 32 to 131 s each on 16 vCPUs (Intel Xeon).", "RPBE single point on a slab in our DFT code, with a search for lower electronic states, 2 runs (72 to 79 atoms): 27 to 101 s each on 16 vCPUs (AMD EPYC, Intel Xeon).", "searches for saddles and their ends with a learned potential, and not DFT (79 atoms): 6 s on one shared H100.", "rev-vdW-DF2 force constants of an adsorbate by finite differences in our DFT code, 2 runs (79 atoms): 224 to 513 s each on 16 vCPUs (AMD EPYC, Intel Xeon)."]}